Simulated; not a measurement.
{"formula": "La6Ge2Se3S", "space_group": "C2/m", "property": "relaxed structure and formation energy", "method": {"name": "r²SCAN+rVV10", "program": "dft"}, "notes": ["A learned potential took the relaxation's first steps, and DFT finished it. No distortion of lower symmetry was looked for, except any that an order of spins or orbitals brings, so the crystal may be unstable against one.", "The hull is built from a list of measured and predicted phases of these elements, in the same method. Most of those were relaxed by a learned potential and then loosely by DFT, which in a few left the potential's cell as it was.", "The states at the Fermi level are averaged over about 0.1 eV.", "A label such as La1 counts that element's sites, in the structure's order.", "The formation energy is relative to double hcp La, diamond Ge, trigonal Se and orthorhombic S₈.", "Our list of phases has no other structure of this formula, so none was compared."], "values": {"formation_energy_eV_per_atom": -1.933, "energy_above_hull_meV_per_atom": 18, "cohesive_energy_eV_per_atom": 5.66, "band_gap_eV": 0.0, "states_at_fermi_level_per_eV_per_atom": 0.32, "unenhanced_sommerfeld_coefficient_mJ_per_K2_per_mol_of_atoms": 0.76, "density_g_per_cm3": 6.02, "volume_Å3_per_atom": 28.69, "magnetic_order": "none", "dimensions_of_bonding": 3, "is_polar": false, "nearest_neighbours_Å": {"La–Ge": 2.96, "La–S": 3.02, "La–Se": 3.1}, "neighbours": {"La1": "2 Ge at 3.00 Å, 1 S at 3.02 Å and 3 Se (2 at 3.10 and 1 at 3.11 Å)", "La2": "3 Ge (2 at 3.04 and 1 at 3.07 Å) and 3 Se (1 at 3.10 and 2 at 3.11 Å)", "La3": "1 Ge at 2.96 Å, 2 S at 3.02 Å and 3 Se at 3.10 Å", "Ge": "6 La at 2.96 to 3.07 Å [octahedron]", "Se1 and Se2": "6 La at 3.10 to 3.11 Å [SeLa₆ octahedron]", "S": "6 La at 3.02 Å [SLa₆ octahedron]"}, "lowest_mixture_of_other_formulas": [{"formula": "La3GeSe2", "space_group": "Immm", "share_of_atoms": 0.75, "formation_energy_eV_per_atom": -1.928, "structure_is_from": "OQMD"}, {"formula": "La3GeS2", "space_group": "Immm", "share_of_atoms": 0.25, "formation_energy_eV_per_atom": -2.019, "structure_is_by_analogy": true}], "energy_above_that_mixture_meV_per_atom": 18}, "structure": {"cell": {"a": 18.891, "b": 4.332, "c": 8.658, "beta": 103.66}, "sites": [["La", "4i", 0.1644, 0, 0.5885], ["La", "4i", 0.1688, 0, 0.0779], ["La", "4i", 0.4973, 0, 0.2552], ["Ge", "4i", 0.3358, 0, 0.1714], ["Se", "2a", 0, 0, 0], ["Se", "4i", 0.3338, 0, 0.6661], ["S", "2c", 0, 0, 0.5]], "relaxed_in": "r²SCAN+rVV10", "before_relaxation": {"source": "a calculated one from the Alexandria database", "space_group": "C2/m", "cell": {"a": 18.954, "b": 4.349, "c": 8.676, "beta": 103.6}, "sites": [["La", "4i", 0.1641, 0, 0.5876], ["La", "4i", 0.1684, 0, 0.0781], ["La", "4i", 0.4976, 0, 0.256], ["Ge", "4i", 0.3355, 0, 0.1714], ["Se", "2a", 0, 0, 0], ["Se", "4i", 0.3336, 0, 0.6662], ["S", "2c", 0, 0, 0.5]]}}, "notes_on_the_results": {"notes": ["Through its 3 Se and 1 S, La1 shares edges with 5 La, and corners with 10 La (La–S/Se–La 88 to 180°). Through its 3 Se, La2 shares edges with 3 La, and corners with 9 La (La–Se–La 88 to 180°). Through its 3 Se and 2 S, La3 shares edges with 8 La, and corners with 9 La (La–S/Se–La 88 to 180°). That count leaves out Ge.", "No lower state came from starting with parallel spins."], "on_the_method": {"known_error": "On compounds with a large volume per atom in our tests, it missed measured formation enthalpies by 0.06 eV per atom and volumes by 1.7% on average. Its competing phases and elements may have used any of our builds. Put on one zero, their energies agreed within 0.13 meV per atom in nine of ten, but about one magnetic run in fifty ended in another state."}}, "run_times": {"relaxation_and_ground_state": ["The learned potential PET-MAD, first guess at the structure, which DFT may not use (12 atoms): 13 s on 4 vCPUs (AMD EPYC).", "r²SCAN+rVV10 single point (12 atoms, 36 k-points, spin-polarised): 27 s on 4 vCPUs (AMD EPYC).", "r²SCAN+rVV10 single point, 4 runs (12 atoms): from 7 s (96 k-points, light settings) to 17 s (288 k-points) on 16 vCPUs (AMD EPYC), summing to 47 s.", "r²SCAN+rVV10 relaxation (12 atoms, 135 k-points, 5 steps): 14 s on 16 vCPUs (AMD EPYC).", "r²SCAN+rVV10 single point with band energies (12 atoms, 135 k-points, bands at 196 k-points): 20 s on 16 vCPUs (AMD EPYC).", "Together these used 24 vCPU-minutes."]}}